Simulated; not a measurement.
{"formula": "W2O3(PO4)2", "space_group": "Pnma", "property": "point defect", "of": {"defect": "Ta on W's site", "site": ["W", "4c", 0.1975, 0.25, 0.597]}, "method": {"name": "r²SCAN supercell at one k-point, searched from several starting structures in PBEsol, relaxed in VASP, given its energies by single points in our DFT code, corrected for its size, and set against HSE06's band edges", "program": "VASP 6.6.1 for the supercells' structures, with our DFT code for their energies, our DFT code for the band edges and the permittivity, and pydefect 0.10.1 for the correction", "known_error": "Twenty-four acceptors' levels were 0.26 eV from measured ones on average, and mostly too deep; formation energies were 0.5 eV off for Schottky and Frenkel pairs, nearly all in halides, and a like calculation of neutral oxygen vacancies was 0.8 eV off. All those tests but the oxygen vacancies' had VASP's energies for the supercells, and not our DFT code's. The cells weren't relaxed again in our DFT code, which would usually change the energies only slightly. A capture's relaxation and emission peak are more sensitive to that."}, "notes": ["Where Ta has a partly filled d or f shell, its levels are less sure, since r²SCAN misplaces such a shell.", "Spin–orbit coupling is left out, though it is strong in the 5d shell of Ta, so any level or spin that involves that shell is less sure.", "The remaining notes are on the crystal's structure and ground state.", "The gap in r²SCAN is typically 20 to 30% too narrow, by our tests."], "caution": "Some of these results are doubtful; see the notes after them.", "values": {"host_band_gap_eV": 3.96, "stable_charges": [2, 1, 0, -1], "transition_levels": [{"charges": "+2/+1", "above_valence_band_eV": 1.16, "below_conduction_band_eV": 2.8}, {"charges": "+1/0", "above_valence_band_eV": 1.27, "below_conduction_band_eV": 2.69}, {"charges": "0/-1", "above_valence_band_eV": 1.67, "below_conduction_band_eV": 2.29}], "formation_energy_with_fermi_level_at_valence_band_top_eV": {"+2": -0.06, "+1": null, "0": 2.36, "-1": 4.03}, "formation_energy_with_fermi_level_in_mid_gap_eV": 2.05, "growth_for_these_energies": {"favours_the_defect": "most", "chemical_potentials_from_elements_at_0_K_eV": {"Ta": -8.84, "W": -5.95}, "in_equilibrium_with": ["O₂ gas at 1000 K and 1 bar", "solid TaO(PO₄) from the Materials Project"]}, "unpaired_electrons": {"+2": 1, "+1": null, "0": 1, "-1": 0}, "capture_of_a_carrier": {"charge_before": 0, "captures": "electron", "zero_phonon_line_eV": 2.29, "relaxation_energy_eV": 1.7, "mean_phonon_energy_meV": 71, "huang_rhys_factor": 23.9, "classical_barrier_to_nonradiative_capture_eV": 0.05, "emission_peak_if_radiative_eV": null, "emission_width_at_300_K_eV": null}}, "structure": {"cell": {"a": 15.841, "b": 6.256, "c": 8.019}, "sites": [["W", "4c", 0.0606, 0.25, 0.2356], ["W", "4c", 0.1975, 0.25, 0.597], ["P", "4c", 0.2449, 0.25, 0.003], ["P", "4c", 0.4153, 0.25, 0.5915], ["O", "4c", 0.1043, 0.25, 0.6985], ["O", "4c", 0.1525, 0.25, 0.0399], ["O", "4c", 0.157, 0.25, 0.376], ["O", "4c", 0.2617, 0.25, 0.8148], ["O", "4c", 0.3278, 0.25, 0.5176], ["O", "4c", 0.4813, 0.25, 0.453], ["O", "4c", 0.4881, 0.25, 0.1097], ["O", "8d", 0.0683, 0.5556, 0.206], ["O", "8d", 0.2095, 0.556, 0.5818]], "relaxed_in": "r²SCAN", "starting_structure": "a calculated one from the Materials Project"}, "ground_state": {"method": "r²SCAN", "program": "our DFT code", "energy_above_hull_meV_per_atom": 0, "magnetic_order": "none"}, "notes_on_the_results": {"notes": ["Charges from +3 to −1 were calculated, in a supercell of 120 atoms whose images lie 10.2 Å apart. There, at one mean-value k-point, away from Γ, VASP relaxed 18 defect structures with PBEsol, and then, with r²SCAN, the best at each charge that the defect held. A relaxation stops, often at its first step in the second functional, once it is predicted to gain under 4 meV more in the first or 8 meV in the second, and that gain is counted. One that runs out of steps may have up to 50 meV left. The size correction (after Kumagai and Oba) uses a static permittivity of 11.0 to 12.2 by axis. Of two sites it is on the one that is lowest at a charge of −1, by 0.04 eV in PBEsol. Its other charges were started only there, and on another site its levels may differ.", "Aligned by the mean electrostatic potential, HSE06's valence-band top lies 0.78 eV below r²SCAN's, and its conduction-band bottom 0.39 eV above r²SCAN's, whose gap is 2.79 eV with the supercell's settings. These values leave out spin–orbit coupling, which hardly changes the ground state's gap. Unless it is said below, a deep level stays put while those edges move, so its depth changes by that edge's shift.", "The formation energies and levels are from single points in our DFT code with r²SCAN, at the same k-point, on the structures that VASP relaxed: the perfect cell's and the defect's at charges of +3, +2, +1, 0 and −1. The elements' energies are our DFT code's too, as the chemical potentials are. The structures, the spins, the orbitals that decide which states count and the relaxation that follows a capture are VASP's. So are r²SCAN's own gap and band edges above, and the energy by which the perfect crystal traps a carrier, which therefore compares only roughly with the energies here.", "At a charge of −1, it has 5 O at 1.73 to 2.05 Å, where W had 5 O at 1.69 to 2.02 Å. At a charge of 0, with one unpaired electron and 77% of the atoms' spin on one O, it has 6 O at 1.90 to 2.07 Å, where W had 6 O at 1.69 to 2.16 Å. At a charge of +1, it has 6 O at 1.87 to 2.07 Å, where W had 6 O at 1.69 to 2.16 Å, and lies 0.3 Å off the site, and one O atom has moved 0.9 Å off its site, and two O have formed a bond of 1.49 Å. At a charge of +2, with one unpaired electron and 90% of the atoms' spin on two O, it has 6 O at 1.85 to 2.18 Å, where W had 5 O at 1.69 to 2.02 Å, and lies 0.5 Å off the site, and one O atom has moved 1.0 Å off its site, and two O have formed a bond of 1.36 Å.", "At a charge of 0 the defect can capture an electron from the conduction-band bottom, which frees 2.29 eV. The atoms then move, by 4.2 amu^½ Å in mass-weighted distance, and give 1.70 eV to phonons, so the emission peaks at 0.59 eV. Of that relaxation, 0.26 eV is the correction for the cell's size, mostly for the ions' polarisation beyond it. The motion and its forces are only those within the cell. By the forces that set off that motion, the phonons' mean energy is 71 meV, and so the Huang–Rhys factor is 24. That makes the band 0.82 eV wide at half its height in the cold, and 0.87 eV at 300 K. The two states' parabolas cross 0.05 eV up, which is the classical barrier to capture without light. Any error in HSE06's gap passes into these energies. Stiff modes rule the phonons' mean energy, so the Huang–Rhys factor is a lower bound. This isn't the light of a transition within Ta's own d or f shells, which wasn't calculated. By these energies so much of what the capture frees goes to phonons that it would hardly give light, so its peak and width are only for information. The electron is taken from its band's edge, though by this method it first traps itself in this crystal, by 0.49 eV, which would lower the zero-phonon line by as much. In our tests in GaN, this method's emission peaks were 0.15 to 0.9 eV too low.", "O₂ is taken as no richer than at 1000 K and 1 bar, and all else is at 0 K. With the Fermi level near enough to the valence-band top its energy is below zero, so it would form until it had pushed the Fermi level back.", "The charge +1 is stable by only 0.06 eV, which is within this method's error, so it may not be stable at all. This Ta has no valence electron left to give once the defect's charge is −1, so at +1 the further holes are on the host's atoms. Only the nearest neighbours are listed, so longer bonds may be left out. In such a compound of W, HSE06's gap may be too wide as well as too narrow, and the levels' depths err with it. The edges' error also passes into the formation energies of charged states, and of those with a shallow or localised carrier.", "With two or more holes, this defect may have a lower structure than the search found, since two O atoms can then bond, and not every pair was tried. So the values that this is likeliest to change aren't given, and the others are for the structures that were found."]}, "run_times": {"this_property": ["Our DFT code, r²SCAN single point, 7 runs: from 30 s (60 atoms, 12 k-points) to 2.5 min (120 atoms, 1 k-point, spin-polarised) on 4 vCPUs, summing to 12 min.", "Our DFT code, HSE06 single point with band energies (60 atoms, 8 k-points, bands at 2 k-points): 3.2 min on 32 vCPUs (AMD EPYC).", "Our DFT code, r²SCAN single point with band energies (60 atoms, 30 k-points, bands at 4 k-points): 20 s on 16 vCPUs (AMD EPYC).", "Our DFT code, r²SCAN DFPT Γ-point phonons, permittivity and Born charges with their ground state (60 atoms, 12 k-points, further k-points of its own for the field's response): 6.3 min on 16 vCPUs (AMD EPYC).", "pydefect, finite-size charge corrections, 21 runs: 2 to 4 s each on 4 vCPUs (AMD EPYC), summing to 59 s.", "Its runs, timed or not, include those on the perfect crystal, and any on an element, but not those behind its hull of competing phases."]}}